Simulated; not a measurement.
{"formula": "MnFeF5·2H2O", "space_group": "Imma", "property": "Raman spectrum", "method": {"name": "harmonic modes at Γ, from force constants by displacements in r²SCAN+U, and Raman tensors by perturbation theory in PBEsol, with Placzek's formula for a powder's areas at 532 nm and 300 K, off resonance", "program": "The DFT code, with our own scripts for the modes, their symmetries and their areas", "known_error": "In our tests on 11 magnets with a gap, ten of them with a U, half of 62 measured Raman lines were met within 1.2%, and nine in ten within 3.8%."}, "notes": ["Strongest means of largest area. Widths aren't calculated, and a narrow line may stand taller.", "At third order the DFT code takes a magnet only in a GGA without a U, whose gap is usually far too narrow, and the response may then be several times too large. So the lines' areas, the permittivity and any longitudinal frequency are unsettled, and nothing that rests on them counts as a value.", "Only a few kinds of bond are examined in naming a mode's motion, so it may also stretch others.", "Scattering by magnons is left out.", "The remaining notes are on the crystal's structure and ground state.", "In our tests on five chlorides and bromides, the gap in r²SCAN with a U was up to 1.5 eV too narrow. We have tested no fluoride, whose gap may be several eV too narrow.", "r²SCAN+U can choose the wrong magnetic order, or give one to a crystal that really has none."], "caution": "Some of these results are doubtful; see the notes after them.", "values": {"lines_allowed_by_symmetry": 33, "strongest_line_cm-1": null, "strongest_line_percent_of_area": null, "strongest_line_efficiency_1e-9_per_cm_per_sr": null, "total_efficiency_1e-9_per_cm_per_sr": null, "lines": [{"frequency_cm-1": 86, "symmetry": "B1g", "area_percent_of_strongest": null, "kinetic_energy_and_motion": "F 90%"}, {"frequency_cm-1": 99, "symmetry": "B3g", "area_percent_of_strongest": null, "kinetic_energy_and_motion": "F 73%, O 25%"}, {"frequency_cm-1": 135, "symmetry": "Ag", "area_percent_of_strongest": null, "kinetic_energy_and_motion": "O 93%; shifts H₂O groups"}, {"frequency_cm-1": 138, "symmetry": "B3g", "area_percent_of_strongest": null, "kinetic_energy_and_motion": "F 88%"}, {"frequency_cm-1": 145, "symmetry": "B3g", "area_percent_of_strongest": null, "kinetic_energy_and_motion": "O 60%, F 39%; shifts H₂O groups"}, {"frequency_cm-1": 164, "symmetry": "Ag", "area_percent_of_strongest": null, "kinetic_energy_and_motion": "F 97%"}, {"frequency_cm-1": 164, "symmetry": "B2g", "area_percent_of_strongest": null, "kinetic_energy_and_motion": "O 77%; shifts H₂O groups"}, {"frequency_cm-1": 183, "symmetry": "B1g", "area_percent_of_strongest": null, "kinetic_energy_and_motion": "O 74%; shifts H₂O groups"}, {"frequency_cm-1": 206, "symmetry": "B2g", "area_percent_of_strongest": null, "kinetic_energy_and_motion": "F 99%"}, {"frequency_cm-1": 220, "symmetry": "B1g", "area_percent_of_strongest": null, "kinetic_energy_and_motion": "F 97%"}, {"frequency_cm-1": 242, "symmetry": "Ag", "area_percent_of_strongest": null, "kinetic_energy_and_motion": "F 96%"}, {"frequency_cm-1": 249, "symmetry": "B2g", "area_percent_of_strongest": null, "kinetic_energy_and_motion": "F 87%"}, {"frequency_cm-1": 277, "symmetry": "Ag", "area_percent_of_strongest": null, "kinetic_energy_and_motion": "F 81%, O 17%"}, {"frequency_cm-1": 288, "symmetry": "B3g", "area_percent_of_strongest": null, "kinetic_energy_and_motion": "F 95%"}, {"frequency_cm-1": 327, "symmetry": "B3g", "area_percent_of_strongest": null, "kinetic_energy_and_motion": "O 77%; shifts H₂O groups"}, {"frequency_cm-1": 345, "symmetry": "B1g", "area_percent_of_strongest": null, "kinetic_energy_and_motion": "H 58%, F 42%; turns H₂O groups"}, {"frequency_cm-1": 375, "symmetry": "Ag", "area_percent_of_strongest": null, "kinetic_energy_and_motion": "O 69%, F 22%; shifts H₂O groups"}, {"frequency_cm-1": 391, "symmetry": "B2g", "area_percent_of_strongest": null, "kinetic_energy_and_motion": "F 98%; stretches Fe–F"}, {"frequency_cm-1": 398, "symmetry": "B1g", "area_percent_of_strongest": null, "kinetic_energy_and_motion": "F 58%, H 41%"}, {"frequency_cm-1": 439, "symmetry": "B3g", "area_percent_of_strongest": null, "kinetic_energy_and_motion": "F 91%; stretches Fe–F"}, {"frequency_cm-1": 474, "symmetry": "B2g", "area_percent_of_strongest": null, "kinetic_energy_and_motion": "H 91%; turns H₂O groups"}, {"frequency_cm-1": 506, "symmetry": "Ag", "area_percent_of_strongest": null, "kinetic_energy_and_motion": "F 98%; stretches Fe–F"}, {"frequency_cm-1": 563, "symmetry": "B2g", "area_percent_of_strongest": null, "kinetic_energy_and_motion": "F 92%; stretches Fe–F"}, {"frequency_cm-1": 602, "symmetry": "B1g", "area_percent_of_strongest": null, "kinetic_energy_and_motion": "H 93%; turns H₂O groups"}, {"frequency_cm-1": 614, "symmetry": "B3g", "area_percent_of_strongest": null, "kinetic_energy_and_motion": "H 93%; turns H₂O groups"}, {"frequency_cm-1": 677, "symmetry": "B2g", "area_percent_of_strongest": null, "kinetic_energy_and_motion": "H 91%; turns H₂O groups"}, {"frequency_cm-1": 678, "symmetry": "Ag", "area_percent_of_strongest": null, "kinetic_energy_and_motion": "H 94%; turns H₂O groups"}, {"frequency_cm-1": 1653, "symmetry": "B3g", "area_percent_of_strongest": null, "kinetic_energy_and_motion": "H 92%; bends H₂O groups"}, {"frequency_cm-1": 1690, "symmetry": "Ag", "area_percent_of_strongest": null, "kinetic_energy_and_motion": "H 93%; bends H₂O groups"}, {"frequency_cm-1": 3590, "symmetry": "Ag", "area_percent_of_strongest": null, "kinetic_energy_and_motion": "H 96%; stretches O–H symmetrically"}, {"frequency_cm-1": 3602, "symmetry": "B3g", "area_percent_of_strongest": null, "kinetic_energy_and_motion": "H 96%; stretches O–H symmetrically"}, {"frequency_cm-1": 3633, "symmetry": "B1g", "area_percent_of_strongest": null, "kinetic_energy_and_motion": "H 92%; stretches O–H antisymmetrically"}, {"frequency_cm-1": 3642, "symmetry": "B2g", "area_percent_of_strongest": null, "kinetic_energy_and_motion": "H 92%; stretches O–H antisymmetrically"}], "optical_modes_by_where_symmetry_allows_them": {"Raman": "9Ag + 7B1g + 8B2g + 9B3g", "infrared": "12B1u + 11B2u + 10B3u", "neither Raman nor infrared": "9Au"}, "mean_electronic_permittivity_in_PBEsol": null}, "structure": {"cell": {"a": 7.58, "b": 10.953, "c": 6.614}, "sites": [["Mn", "4a", 0, 0, 0], ["Fe", "4c", 0.25, 0.25, 0.25], ["O", "8h", 0, 0.0678, 0.6948], ["H", "16j", 0.1024, 0.0897, 0.6142], ["F", "4e", 0, 0.25, 0.3269], ["F", "16j", 0.2085, 0.1243, 0.0504]], "relaxed_in": "r²SCAN+U (U = 1.7 eV on Mn and 2.5 eV on Fe)", "starting_structure": "a measured one from the Crystallography Open Database"}, "ground_state": {"method": "r²SCAN+U", "program": "dft", "energy_above_hull_meV_per_atom": 0, "magnetic_order": "ferrimagnetic"}, "notes_on_the_results": {"notes": ["By the unsettled areas, the line of largest area, at 506 cm⁻¹ and of symmetry Ag, has an efficiency of 437827 × 10⁻⁹ per cm and steradian, and 36% of the area of all the lines. Together, they have 1216932 × 10⁻⁹ per cm and steradian.", "In the vibration at 506 cm⁻¹, with the largest move of an atom taken as 0.1 Å, the first-order changes of length include 0.00 to +0.10 Å for Fe–F (1.93 to 1.96 Å long, and changing most at 1.93) and −0.08 Å for Mn–F (2.11 Å long).", "For the three strongest lines by the unsettled areas, the sites with at least 15% of the kinetic energy are: F2 (98%) in the Ag line at 506 cm⁻¹; F2 (90%) in the B3g line at 439 cm⁻¹; F2 (58%) and H (41%) in the B1g line at 398 cm⁻¹. An element's sites are numbered in the structure's order.", "With a least direct gap of only 0.28 eV in PBEsol, the Raman strengths are rough, and in our test a gap of 1.2 eV gave ZnO the wrong strongest line. They grow fast as a gap narrows, so any error in the gap shows in them, and a laser of 2.33 eV that is near the real gap, or above it, gives other strengths, by resonance.", "A separate calculation of its harmonic spectrum, by frozen waves, found no imaginary mode at its own wavevectors.", "The remaining notes are on the crystal's structure and ground state.", "A non-collinear magnetic order, of which none was calculated, is likely to be lower."]}, "run_times": {"this_property": ["r²SCAN+U finite-difference Γ-point phonons with their ground state (26 atoms, 72 k-points, spin-polarised): 5.2 min on 16 vCPUs (AMD EPYC).", "PBEsol single point, 2 runs (26 atoms, 45 k-points, spin-polarised): 18 to 21 s each on 4 vCPUs (Intel Xeon).", "PBEsol single point (26 atoms, 144 k-points, spin-polarised): 8 s on 16 vCPUs (AMD EPYC).", "PBEsol DFPT Raman tensors and χ⁽²⁾ with their ground state (26 atoms, 4×4×4 k-mesh, 6×6×6 k-mesh for the field's response in a reduced basis, spin-polarised): 22 min on 16 vCPUs (AMD EPYC).", "PBEsol DFPT Raman tensors and χ⁽²⁾ with their ground state, 2 runs (26 atoms, spin-polarised): 2.4 h (5×5×5 k-mesh, 640-point k-mesh for the field's response in a reduced basis) and 5.3 h (7×7×7 k-mesh, 1,200-point k-mesh for the field's response in a reduced basis) on 32 vCPUs (Intel Xeon).", "PBEsol single point with band energies, 2 runs (26 atoms, 144 k-points, spin-polarised): 15 s (bands at 5 k-points) and 20 s (bands at 95 k-points) on 16 vCPUs (Intel Xeon).", "Together these used 256 vCPU-hours."]}}